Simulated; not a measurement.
{"formula": "AgNbO3", "space_group": "Pbcm", "property": "band gap", "method": {"name": "HSE06, without phonons or spin–orbit coupling, but for the values that name the coupling", "program": "dft", "known_error": "In our tests on 25 oxides of early transition metals to which it gave 2 to 4 eV, HSE06 missed the measured gap, mostly an edge of absorption, by 0.4 eV on average, and was usually too wide."}, "notes": ["HSE06's band edges were sought on its k-mesh, at points where the ground state's bands lie at or near their edges, and where its own levels pointed to a narrower gap. So a place that symmetry doesn't fix is usually taken from those bands, and is only rough.", "Coordinates of k are in the reciprocal axes of the conventional cell.", "The remaining notes are on the crystal's structure and ground state.", "A real form can lie above another if it is made at high pressure or temperature. DFT can also misrank two forms, as r²SCAN puts rutile above anatase, and hcp Co above bcc."], "values": {"band_gap_eV": 3.16, "gap_type": "indirect", "valence_top_at": "near k = (0.45, 0.15, 0)", "conduction_bottom_at": "near k = (0.5, 0.48, 0)", "least_direct_gap_eV": 3.21, "least_direct_gap_at": "near k = (0.5, 0.47, 0)", "band_gap_with_spin_orbit_eV": 3.12}, "measured": ["The measured optical gap is about 2.8 eV, at an unstated temperature, by optical absorption, on a polycrystal, taken here to be of the form with space group Pbcm (Luo et al., Nature Communications, 2020).", "A measured optical gap includes the effect of vibrations, which usually narrow it, by as much as 1 eV in the widest gaps. The exciton's binding lowers it too, and only some calculations include that. It can lie above a calculated one where the gap is indirect or forbidden, or where it is read from a Tauc plot, which depends on the kind of transition that is assumed.", "Measured: band gap 2.8 eV (polycrystal, UV-vis absorption)."], "structure": {"cell": {"a": 5.575, "b": 5.639, "c": 15.579}, "sites": [["Ag", "4c", 0.2414, 0.25, 0], ["Ag", "4d", 0.2377, 0.2201, 0.25], ["Nb", "8e", 0.2565, 0.7182, 0.125], ["O", "4c", 0.8088, 0.25, 0], ["O", "4d", 0.3052, 0.7714, 0.25], ["O", "8e", 0.0415, 0.034, 0.6398], ["O", "8e", 0.461, 0.0413, 0.1102]], "relaxed_in": "r²SCAN", "starting_structure": "a measured one from the Crystallography Open Database"}, "ground_state": {"method": "r²SCAN", "program": "dft", "energy_above_hull_meV_per_atom": 15, "band_gap_eV": 2.09, "magnetic_order": "none"}, "notes_on_the_results": {"notes": ["The gap with spin–orbit coupling is HSE06's, less the 0.04 eV that the coupling takes from the gap in r²SCAN on this structure.", "The remaining notes are on the crystal's structure and ground state.", "The crystal lies 15 meV per atom above another structure of this formula, one built by analogy in space group C2/m."]}, "run_times": {"this_property": ["HSE06 single point with band energies (40 atoms, 18 k-points, bands at 11 k-points): 1.8 min on 16 vCPUs (Intel Xeon).", "r²SCAN+SOC single point with band energies (40 atoms, 18 k-points, with a search for the band edges over many further k-points): 47 s on 16 vCPUs (AMD EPYC).", "Together these used 42 vCPU-minutes.", "Of these, the runs added for a study of the band edges with spin–orbit coupling (methods run: r²SCAN+SOC) used 13 vCPU-minutes.", "A calculation may also rest on runs that weren't added for it."]}}